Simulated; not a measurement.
{"formula": "Rh2Te", "space_group": "P-62m", "property": "electric field gradients and quadrupole couplings", "method": {"name": "r²SCAN", "program": "dft", "known_error": "In our tests on 74 crystals, 83 quadrupole couplings of various elements lay typically 10% from the measured ones, and within 25% four times in five, though small ones can be far off."}, "notes": ["The gradients are for atoms at rest. Vzz is the tensor's principal value of largest size. A site's number counts its element's sites in the structure's order.", "Spin–orbit coupling is left out, which can move the gradients at and beside Te. In our tests it moved some heavy elements' by next to nothing, and Bi's in Bi₂Se₃ by over half."], "caution": "Some of these results are doubtful; see the notes after them.", "values": {"sites": {"Rh1": {"Vzz_1e21_V_per_m2": -2.9, "asymmetry": 0.53, "Vzz_axis": "at right angles to c"}, "Rh2": {"Vzz_1e21_V_per_m2": -3.24, "asymmetry": 0.25, "Vzz_axis": "along c"}, "Te1": {"Vzz_1e21_V_per_m2": -2.18, "asymmetry": 0.0}, "Te2": {"Vzz_1e21_V_per_m2": 6.88, "asymmetry": 0.0}}}, "structure": {"cell": {"a": 6.815, "c": 3.739}, "sites": [["Rh", "3f", 0.3871, 0, 0], ["Rh", "3g", 0.7332, 0, 0.5], ["Te", "1a", 0, 0, 0], ["Te", "2d", "1/3", "2/3", 0.5]], "relaxed_in": "r²SCAN", "starting_structure": "a calculated one from the Alexandria database"}, "ground_state": {"method": "r²SCAN", "program": "dft", "energy_above_hull_meV_per_atom": 82, "magnetic_order": "none"}, "notes_on_the_results": {"notes": ["By Löwdin's projections, Rh1's d orbitals hold 8.57 electrons, and dxy + dx²−y² − (dxz + dyz)/2 − dz² is −0.11, with z along the axis of Vzz; Rh2's d orbitals hold 8.57 electrons, and dxy + dx²−y² − (dxz + dyz)/2 − dz² is −0.12, with z along the axis of Vzz. These counts move charge from anions to cations, so they compare only between sites with like neighbours, and to about 0.03 electron. A positive imbalance makes Vzz more positive, but uneven p orbitals, which aren't counted, often outweigh it.", "At Te1 and Te2, a coarser mesh of k-points may change the gradient by up to a quarter, or by 0.04 × 10²¹ V/m² where it is small."]}, "run_times": {"this_property": ["r²SCAN single point with electric field gradients (9 atoms, 3,168 k-points): 30 s on 16 vCPUs (Intel Xeon).", "r²SCAN single point with electric field gradients (9 atoms, 1,700 k-points): 59 s on 4 vCPUs (Intel Xeon).", "r²SCAN single point (9 atoms, 832 k-points): 64 s on 4 vCPUs (Intel Xeon).", "Together these used 16 vCPU-minutes."]}}